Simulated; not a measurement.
{"formula": "InSbO4", "space_group": "P2_1/c", "property": "point defect", "of": {"defect": "Sb on In's site"}, "method": {"name": "r²SCAN supercell at one k-point, searched from several starting structures in PBEsol, relaxed in VASP, given its energies by single points in our DFT code, corrected for its size, and set against HSE06's band edges", "program": "VASP 6.6.1 for the supercells' structures, with our DFT code for their energies, our DFT code for the band edges and the permittivity, and pydefect 0.10.1 for the correction", "known_error": "This sort of defect wasn't checked systematically, but donors' levels deeper than 0.1 eV were 0.4 eV from measured ones on average, and anion vacancies' 0.6 eV; formation energies were 0.5 eV off for Schottky and Frenkel pairs, nearly all in halides, and a like calculation of neutral oxygen vacancies was 0.8 eV off. All those tests but the oxygen vacancies' had VASP's energies for the supercells, and not our DFT code's. The cells weren't relaxed again in our DFT code, which would usually change the energies only slightly."}, "notes": ["Charges from +2 to 0 were calculated, in a supercell of 72 atoms whose images lie 9.6 Å apart. There, at one mean-value k-point, away from Γ, VASP relaxed ten defect structures with PBEsol, and then, with r²SCAN, the best at each charge that the defect held. A relaxation stops, often at its first step in the second functional, once it is predicted to gain under 4 meV more in the first or 8 meV in the second, and that gain is counted. One that runs out of steps may have up to 50 meV left. The size correction (after Kumagai and Oba) uses a static permittivity of 9.8 to 13.0 by axis.", "The remaining notes are on the crystal's structure and ground state.", "The gap of an oxide of Zn, Cd, In or tetravalent Sn in r²SCAN is often half the real one."], "caution": "Some of these results are doubtful; see the notes after them.", "values": {"host_band_gap_eV": 2.74, "stable_charges": [2, 1, 0], "further_charges_may_be_stable": true, "transition_levels": [{"charges": "+2/+1", "above_valence_band_eV": 2.64, "below_conduction_band_eV": 0.1, "kind": "shallow donor"}, {"charges": "+1/0", "above_valence_band_eV": 2.71, "below_conduction_band_eV": 0.02, "kind": "shallow donor"}], "formation_energy_with_fermi_level_at_valence_band_top_eV": {"+2": -4.72, "+1": -2.08, "0": 0.64}, "formation_energy_with_fermi_level_in_mid_gap_eV": -1.98, "growth_for_these_energies": {"favours_the_defect": "most", "chemical_potentials_from_elements_at_0_K_eV": {"Sb": -0.57, "In": -1.92}, "in_equilibrium_with": ["solid SbO₂ from the Materials Project"]}, "opposite_growth": {"chemical_potentials_from_elements_at_0_K_eV": {"Sb": -2.96, "In": -2.98}, "in_equilibrium_with": ["O₂ gas at 1000 K and 1 bar", "solid In₂O₃ from the Materials Project"], "adds_to_formation_energy_eV": 1.33}}, "structure": {"cell": {"a": 5.754, "b": 4.802, "c": 5.691, "beta": 111.22}, "sites": [["In", "2a", 0, 0, 0], ["Sb", "2d", 0.5, 0, 0.5], ["O", "4e", 0.1712, 0.1714, 0.3686], ["O", "4e", 0.3631, 0.7141, 0.6737]], "relaxed_in": "r²SCAN", "starting_structure": "a calculated one from the Alexandria database"}, "ground_state": {"method": "r²SCAN", "program": "our DFT code", "energy_above_hull_meV_per_atom": 0, "magnetic_order": "none"}, "notes_on_the_results": {"notes": ["Aligned by the mean electrostatic potential, HSE06's valence-band top lies 0.88 eV below r²SCAN's, and its conduction-band bottom 0.23 eV above r²SCAN's, whose gap is 1.62 eV with the supercell's settings. These values leave out spin–orbit coupling, which hardly changes the ground state's gap. Unless it is said below, a deep level stays put while those edges move, so its depth changes by that edge's shift.", "The formation energies and levels are from single points in our DFT code with r²SCAN, at the same k-point, on the structures that VASP relaxed: the perfect cell's and the defect's at charges of +2, +1 and 0. The elements' energies are our DFT code's too, as the chemical potentials are. The structures, the spins, the orbitals that decide which states count and the band masses are VASP's. So are r²SCAN's own gap and band edges above.", "The level (+2/+1) is shallow: no deeper state of its electron was found by a search that began in PBEsol, and a hydrogen-like model with a calculated band mass of 0.24 free-electron masses binds it by roughly 0.095 eV. The level (+1/0) is shallow: no deeper state of its electron was found by a search that began in PBEsol, and a hydrogen-like model with a calculated band mass of 0.24 free-electron masses binds it by roughly 0.024 eV.", "At a charge of +2, it has 6 O at 2.00 to 2.06 Å, where In had 6 O at 2.13 to 2.21 Å.", "No run was made at a negative charge, since the search stops where PBEsol shows no level of the defect's own for more electrons, so such a state isn't ruled out.", "O₂ is taken as no richer than at 1000 K and 1 bar, and all else is at 0 K. With the Fermi level less than 2.36 eV above the valence-band top its energy is below zero, so it would form until it had pushed the Fermi level back.", "Only the nearest neighbours are listed, so longer bonds may be left out. HSE06 often makes so wide a gap too narrow, by a few tenths of an eV or, in the widest, by over 2 eV, so levels may lie further from one edge or both than is given, and one just inside the true gap may be missed. The edges' error also passes into the formation energies of charged states, and of those with a shallow or localised carrier."]}, "run_times": {"this_property": ["Our DFT code, r²SCAN single point (12 atoms, 64 k-points): 11 s on 4 vCPUs (AMD EPYC).", "Our DFT code, HSE06 single point (12 atoms, 64 k-points): 28 s on 16 vCPUs (AMD EPYC).", "Our DFT code, r²SCAN single point with band energies (12 atoms, 126 k-points, bands at 4 k-points): 13 s on 4 vCPUs (AMD EPYC).", "Our DFT code, r²SCAN DFPT Γ-point phonons, permittivity and Born charges with their ground state (12 atoms, 96 k-points, further k-points of its own for the field's response): 83 s on 16 vCPUs (AMD EPYC).", "pydefect, finite-size charge corrections, 8 runs: 2 to 7 s each on 4 vCPUs, summing to 27 s.", "Our DFT code, r²SCAN single point, 4 runs (72 atoms, 1 k-point): from 16 s to 97 s on 4 vCPUs (Intel Xeon), summing to 2.8 min.", "Its runs, timed or not, include those on the perfect crystal, and any on an element, but not those behind its hull of competing phases."]}}